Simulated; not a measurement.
{"formula": "Ru3Al2Si3", "space_group": "P-1", "property": "point defect", "of": {"defect": "interstitial H"}, "method": {"name": "DD-RSH-CAM supercell at one k-point, with the atoms held where r²SCAN left them after a search in PBEsol, and corrected for its size", "program": "VASP 6.6.1, with our DFT code for the band gap and the permittivities, and pydefect 0.10.1 for the correction", "known_error": "Hydrogen's levels were 0.13 eV from measured ones on average in eight semiconductors."}, "notes": ["VASP then ran DD-RSH-CAM on three of the defect's structures and on the perfect cell, with the atoms held. Those are the states that were stable in r²SCAN or might become so, and the hybrid hasn't tested any other charge. The valence-band top is the perfect cell's highest level, moved by r²SCAN's step from its k-point to the true top, and the gap of 0.4 eV is DD-RSH-CAM's by our DFT code. DD-RSH-CAM's share of exact exchange falls from 100% at short range to 4% at long range, which is the inverse of the crystal's electronic permittivity, and is half way between at 0.3 Å. Where a band edge is made of d levels whose shell isn't full, DD-RSH-CAM's gap can be far too wide: by 1 to 3 eV in the monoxides from MnO to NiO (Liu et al., 2020, J. Phys.: Condens. Matter 32, 015502). In our tests it is 0.7 eV too wide in TiO₂, whose shell is empty, and in LiCoO₂, whose cobalt has no moment, it is 6.5 eV where HSE06 gives 4.2.", "Only its likeliest places were calculated, so a lower one may have been missed. Only the nearest neighbours are listed, so longer bonds may be left out.", "The remaining notes are on the crystal's structure and ground state.", "In an intermetallic compound, boride, carbide or silicide of a transition metal, the gap in r²SCAN can be too wide as well as too narrow."], "caution": "Some of these results are doubtful; see the notes after them.", "values": {"host_band_gap_eV": 0.42, "stable_charges": [1, 0], "transition_levels": [{"charges": "+1/0", "above_valence_band_eV": null, "below_conduction_band_eV": null}]}, "structure": {"cell": {"a": 4.756, "b": 6.635, "c": 7.817, "alpha": 102.7, "beta": 106.35, "gamma": 100.59}, "sites": [["Ru", "2i", 0.0399, 0.2886, 0.4217], ["Ru", "2i", 0.1372, 0.32, 0.0571], ["Ru", "2i", 0.3683, 0.0269, 0.2343], ["Al", "2i", 0.048, 0.643, 0.2681], ["Al", "2i", 0.4219, 0.6749, 0.0592], ["Si", "2i", 0.1891, 0.9771, 0.8884], ["Si", "2i", 0.2657, 0.0253, 0.5227], ["Si", "2i", 0.4589, 0.5848, 0.6484]], "relaxed_in": "r²SCAN", "starting_structure": "a guess, made by putting other elements into another crystal's structure, and relaxing or resizing it with learned potentials"}, "ground_state": {"method": "r²SCAN", "program": "our DFT code", "energy_above_hull_meV_per_atom": 0, "magnetic_order": "none"}, "notes_on_the_results": {"notes": ["Those differ slightly, which adds to the error of any difference between the runs, and can by itself fail a check.", "Charges from +1 to −1 were calculated, in a supercell of 80 atoms whose images lie 10.5 Å apart. There, at one mean-value k-point, away from Γ, VASP relaxed twelve defect structures with PBEsol, and then, with r²SCAN, the best at each charge that the defect held. A relaxation stops, often at its first step in the second functional, once it is predicted to gain under 4 meV more in the first or 8 meV in the second, and that gain is counted. One that runs out of steps may have up to 50 meV left. The size correction (after Kumagai and Oba) uses a static permittivity of 35 to 43 by axis, from our DFT code's perturbation theory with r²SCAN. That functional gives this crystal a direct gap of only 0.19 eV, so the permittivity is a rough one, from a coarse k-mesh that avoids the points of high symmetry.", "A carrier that is widely spread in r²SCAN isn't shown to be localised in the hybrid. In so small a cell its exchange with itself and the size correction then make its level too deep, so that isn't settled.", "As the Fermi level rises through the gap, the defect's charge goes from +1 to 0. (+1/0) isn't settled, and came out 0.28 eV above the valence-band top and 0.14 eV below the conduction-band bottom. No negative state was found to be stable in the gap (though the crossing (0/−1) lies only 0.14 eV inside the conduction band).", "Counting from the valence-band top, the study from r²SCAN's energies, in HSE06's gap of 0.6 eV, has (+1/0) shallow, under 0.01 eV from the conduction-band bottom by a hydrogen-like model.", "At a charge of +1, it has 2 Ru at 1.74 to 1.85 Å, 1 Al at 2.00 Å and 1 Si at 2.11 Å. At a charge of 0, with one unpaired electron and 61% of the atoms' spin on three Ru, it has 2 Ru at 1.73 to 1.86 Å, 1 Al at 1.99 Å and 1 Si at 2.10 Å."]}, "run_times": {"this_property": ["Our DFT code, r²SCAN DFPT permittivity and Born charges with their ground state (16 atoms, 192 k-points, further k-points of its own for the field's response): 2.6 min on 16 vCPUs (AMD EPYC).", "Our DFT code, RPA@r²SCAN dielectric matrix at one q-point with its ground state (16 atoms, 4 k-points, 929 empty bands, 150 eV screening cutoff): 27 s on 16 vCPUs (AMD EPYC).", "Our DFT code, DD-RSH-CAM single point (16 atoms, 72 k-points): 3.0 min on 16 vCPUs (AMD EPYC).", "Our DFT code, DD-RSH-CAM's screened stand-in single point with band energies, 2 runs (16 atoms, 72 k-points): 5.3 min (bands at 5 k-points) and 7.2 min (bands at 7 k-points) on 16 vCPUs (Intel Xeon).", "Our DFT code, r²SCAN single point (16 atoms, 45 k-points): 10 s on 4 vCPUs (AMD EPYC).", "Our DFT code, HSE06 single point with band energies, 2 runs (16 atoms, 72 k-points): 4.1 min (bands at 5 k-points) and 4.9 min (bands at 7 k-points) on 16 vCPUs (AMD EPYC).", "Our DFT code, r²SCAN single point with band energies (16 atoms, 96 k-points, bands at 4 k-points): 7 s on 16 vCPUs (AMD EPYC).", "Our DFT code, r²SCAN DFPT permittivity and Born charges with their ground state (16 atoms, 45 k-points): 2.4 min on 16 vCPUs (AMD EPYC).", "Our DFT code, r²SCAN DFPT Γ-point phonons with their ground state (16 atoms, 45 k-points): 44 s on 16 vCPUs (AMD EPYC).", "pydefect, finite-size charge corrections, 14 runs: 2 to 3 s each on 4 vCPUs (AMD EPYC), summing to 39 s.", "Its runs, timed or not, include those on the perfect crystal, and the semilocal search for the defect's structures."]}}